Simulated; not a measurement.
{"kind": "a ferroelectric domain wall in a random alloy", "material": "Al₀.₁₆₇Sc₀.₄₁₇Ga₀.₄₁₇N", "phase": "wurtzite (P6₃mc), whose non-polar parent has flat hexagonal layers. That phase is assumed, and needn't be the stable one, nor switch in practice", "condition": "on its own relaxed lattice", "wall": "180° wall on (11-20), the armchair inversion boundary", "method": "Plane-wave PAW DFT at 0 K, with no applied field and no zero-point energy, in the DFT code, whose builds are named with the runs below. The main method is r²SCAN+rVV10, on whose forces the structures were relaxed. The periodic cell has 240 sites and two walls, and is 25 Å long. It holds one random arrangement (number 1), with the guests spread evenly over the planes, and its lattice is the single domain's, relaxed in the host's shape. The wall's energy is the mean of four walls, from two cells in which the domains have changed places, so that the alloy's local preference for either domain cancels. One wall was then put at four places, 1.7 Å apart, which climbing elastic bands join, with the wall held flat, so that all the rows of atoms in one plane reverse together. A wall that moves row by row meets lower barriers. The learned potential PET-MAD proposed starts and steps. It relaxed 6 shaken copies of each single domain, 11 of each place of the wall and several starting paths for each band, and DFT tried the lowest. A copy of a single domain in which a row had reversed wasn't counted, though in a rich alloy one can be lower. The values in r²SCAN, PBEsol, LDA and HSE06 are single points on the main method's structures, stretched as each one's lattice of the pure host is, which tend to agree better than separate relaxations would. In a rich alloy the pure host's stretch leaves the other methods under stress. The DFT code's energies are on a shifted 2×2×1 k-mesh, at a cutoff of 540 eV (510 in HSE06). Its search for lower electronic states was on for each of those points, which were closed shells, without spin.", "numerical_checks": "One arrangement in a small cell is only a sample. Along one series of AlScN the wall's energy strayed from a smooth trend by up to about 20%. Barriers hold only for the cell that is named, since in AlN eight lone defects' effects on one changed by 100% of their mean size, on average, in a cell of twice the area.", "series": ["The 180° wall on (11-20), the armchair inversion boundary, in AlN alloyed with Sc and Ga in the ratio 1:1, in arrangement 1, changing the share of its Al that is replaced", "The 180° wall on (11-20), the armchair inversion boundary, in AlN with about 83% of its Al replaced, in arrangement 1, changing the guests"], "lab_check": "No measured barrier or binding energy was found, nor any directly measured wall energy, so those are unchecked. The main method met five of six marks on walls' structure and gap, which were set beforehand. At GaN's (10-10) wall one domain's Ga layers lie 7.5 pm along c from the other's N layers, against a measured 8 ± 1 (7% less), and the wall expands by 4.7 pm, against 0 ± 4, which is the miss (1.7% of the planes' spacing; Labat et al., doi:10.1021/acsnano.5b03857). That plane is lower than (11-20), as is seen. The gap there is unchanged within 0.4%, where luminescence suggests a fall of 0.55% (arXiv:1607.04036). That met its mark only barely, so small changes of a gap shouldn't be trusted. In GaN with 31% Sc, the steps between facing columns are 2% larger for the metals, and 15% smaller for N, than those imaged in a film that its authors modelled at that share (arXiv:2312.08645).", "wall_energy_mJ_per_m2": {"r²SCAN+rVV10": 219, "r²SCAN": 210, "PBEsol": 200, "LDA": 212, "HSE06": 204}, "mean_barrier_of_the_three_steps_in_both_directions_mJ_per_m2": {"r²SCAN+rVV10": 147, "r²SCAN": 149, "PBEsol": 132, "LDA": 138, "HSE06": 148}, "agreement": "The methods agree on the sign of the wall's energy, and span 9% of the largest value. The methods agree on the sign of the mean barrier to one step of the wall, and span 11% of the largest value.", "frame": "The wall lies in the xy plane, with the domain A above it and B below, and a step moves it upwards, so that B grows. From the non-polar parent, A's cations are shifted against its anions towards +x, and B's towards −x, and at a 90° wall both towards +z as well. A row is a line of atoms along x.", "steps": [{"band": 1, "cations_in_the_rows_that_reverse": {"Sc": 3, "Al": 2, "Ga": 3}, "barrier_upwards_and_downwards_eV": {"r²SCAN+rVV10": [1.101, 1.318], "r²SCAN": [1.123, 1.332], "PBEsol": [0.99, 1.179], "LDA": [0.993, 1.202], "HSE06": [1.112, 1.322]}}, {"band": 2, "cations_in_the_rows_that_reverse": {"Sc": 4, "Ga": 3, "Al": 1}, "barrier_upwards_and_downwards_eV": {"r²SCAN+rVV10": [1.107, 1.358], "r²SCAN": [1.124, 1.372], "PBEsol": [0.986, 1.203], "LDA": [1.021, 1.245], "HSE06": [1.132, 1.372]}}, {"band": 3, "cations_in_the_rows_that_reverse": {"Ga": 4, "Sc": 3, "Al": 1}, "barrier_upwards_and_downwards_eV": {"r²SCAN+rVV10": [0.59, 1.027], "r²SCAN": [0.597, 1.03], "PBEsol": [0.572, 0.941], "LDA": [0.584, 0.963], "HSE06": [0.587, 1.025]}}], "in_r²SCAN+rVV10": {"lattice_Å": {"a": 3.328, "c": 5.114}, "shift_between_the_domains_as_a_share_of_the_pure_host's": 0.924, "wall's_area_in_the_cell_Å2": 117.9, "pure_host's_wall_energy_mJ_per_m2": 299, "bonds_and_charges": {"about": "An ion's neighbours are the counter-ions within 1.27 times the mean of its three shortest bonds.", "in_a_single_domain": {"Al": {"ions_by_number_of_neighbours": {"4": 20}, "shortest_mean_longest_bond_Å": [1.865, 1.913, 2.005], "least_and_most_Bader_charge": [2.49, 2.5]}, "N": {"least_and_most_Bader_charge": [-2.2, -1.68]}, "Sc": {"ions_by_number_of_neighbours": {"4": 50}, "shortest_mean_longest_bond_Å": [2.017, 2.081, 2.169], "least_and_most_Bader_charge": [1.87, 1.91]}, "Ga": {"ions_by_number_of_neighbours": {"4": 50}, "shortest_mean_longest_bond_Å": [1.913, 1.967, 2.067], "least_and_most_Bader_charge": [1.6, 1.65]}}, "within_2.9_Å_of_the_walls": {"Al": {"ions_by_number_of_neighbours": {"4": 11}, "shortest_mean_longest_bond_Å": [1.85, 1.911, 1.981], "least_and_most_Bader_charge": [2.49, 2.5]}, "N": {"least_and_most_Bader_charge": [-2.17, -1.7]}, "Sc": {"ions_by_number_of_neighbours": {"4": 26}, "shortest_mean_longest_bond_Å": [1.999, 2.082, 2.209], "least_and_most_Bader_charge": [1.88, 1.91]}, "Ga": {"ions_by_number_of_neighbours": {"4": 27}, "shortest_mean_longest_bond_Å": [1.895, 1.963, 2.092], "least_and_most_Bader_charge": [1.6, 1.66]}}}}, "gap_on_the_k-mesh,_which_misses_Γ,_in_a_single_domain_and_with_the_walls_eV": {"r²SCAN+rVV10": [3.78, 3.62], "HSE06": [4.62, 4.43]}, "structure_in_r²SCAN+rVV10": {"about": "The atoms within 2.9 Å of the plane where the domains were joined, in Å.", "cell": [[10.227, 0.0, 0.0], [0.0, 11.529, 0.0], [-0.068, 2.874, 25.062]], "atoms": ["Ga -0.275 4.683 -2.439", "Sc 2.295 6.539 -2.520", "N 0.136 6.595 -2.427", "N 2.920 4.537 -2.498", "Ga -0.290 10.435 -2.533", "Sc 2.470 0.826 -2.535", "N 0.426 0.691 -2.437", "N 3.007 10.378 -2.693", "Ga 4.869 4.594 -2.537", "Sc 7.546 6.575 -2.512", "N 5.448 6.453 -2.561", "N 8.026 4.569 -2.361", "Ga 4.929 10.500 -2.645", "Al 7.386 0.846 -2.457", "N 5.419 0.888 -2.532", "N 7.947 10.484 -2.582", "Sc -0.108 1.835 -0.809", "Al 2.337 3.731 -0.888", "N 0.448 3.795 -0.926", "N 2.794 1.932 -0.787", "Ga -0.326 7.627 -0.839", "Sc 2.387 9.471 -0.941", "N 0.268 9.421 -0.984", "N 2.908 7.487 -0.829", "Ga 4.835 1.861 -0.921", "Al 7.423 3.643 -0.854", "N 5.521 3.641 -0.978", "N 7.960 1.800 -0.884", "Sc 5.043 7.571 -0.881", "Ga 7.435 9.543 -0.922", "N 5.430 9.617 -0.988", "N 7.811 7.639 -0.747", "Sc 0.134 10.483 0.819", "Ga 2.877 0.920 0.887", "N -0.162 0.965 1.063", "N 2.321 10.607 0.791", "Sc 0.346 4.762 0.858", "Ga 3.002 6.548 0.861", "N -0.271 6.735 0.888", "N 2.551 4.651 0.789", "Sc 5.511 10.564 0.849", "Ga 8.079 0.923 0.869", "N 4.876 0.950 0.767", "N 7.712 10.500 0.838", "Sc 5.413 4.659 0.864", "Al 8.031 6.640 0.877", "N 4.977 6.616 0.906", "N 7.613 4.729 0.791", "Ga 0.435 7.557 2.503", "Sc 2.797 9.590 2.519", "N -0.121 9.407 2.557", "N 2.430 7.481 2.472", "Al 0.437 1.844 2.593", "Ga 2.938 3.754 2.511", "N -0.186 3.617 2.494", "N 2.403 1.828 2.595", "Sc 5.403 7.645 2.570", "Ga 8.108 9.439 2.508", "N 4.886 9.674 2.633", "N 7.468 7.614 2.393", "Sc 5.348 1.829 2.551", "Ga 8.086 3.700 2.431", "N 4.880 3.796 2.660", "N 7.410 1.874 2.395"]}, "run_times": ["r²SCAN+rVV10 relaxation of the unit cell, with starts or steps proposed by the learned potential PET-MAD, and its Berry phases (4 atoms): 26 s on 8 vCPUs (AMD EPYC).", "r²SCAN+rVV10 relaxations and elastic bands of a clean wall in the DFT code, with starts or steps proposed by the learned potential PET-MAD (60 atoms): 322 s on 8 vCPUs (AMD EPYC).", "r²SCAN+rVV10 single points, with a search for lower electronic states (60 atoms): 61 s on 8 vCPUs (AMD EPYC).", "r²SCAN+rVV10 relaxations of the alloy's two single domains, in the DFT code, with starts or steps proposed by the learned potential PET-MAD (240 atoms): 510 s on 16 vCPUs (AMD EPYC 9R45).", "r²SCAN+rVV10 relaxations of the alloy with the wall at one place, in the DFT code, with starts or steps proposed by the learned potential PET-MAD, 5 runs (240 atoms): 432 to 587 s each on 16 vCPUs (AMD EPYC, Intel Xeon).", "r²SCAN+rVV10 elastic bands of one step of the wall, in the DFT code, with starts or steps proposed by the learned potential PET-MAD, 3 runs (240 atoms): 2,468 to 5,598 s each on 16 vCPUs (AMD EPYC, Intel Xeon).", "r²SCAN+rVV10 single points, with a search for lower electronic states (240 atoms): 6,643 s on 16 vCPUs (Intel Xeon).", "r²SCAN relaxation of the unit cell, with starts or steps proposed by the learned potential PET-MAD, and its Berry phases (4 atoms): 22 s on 8 vCPUs (AMD EPYC).", "r²SCAN single points, with a search for lower electronic states (240 atoms): 3,791 s on 16 vCPUs (Intel Xeon).", "PBEsol relaxation of the unit cell, with starts or steps proposed by the learned potential PET-MAD, and its Berry phases (4 atoms): 20 s on 8 vCPUs (AMD EPYC).", "PBEsol single points, with a search for lower electronic states (240 atoms): 658 s on 16 vCPUs (Intel Xeon).", "LDA relaxation of the unit cell, with starts or steps proposed by the learned potential PET-MAD, and its Berry phases (4 atoms): 17 s on 8 vCPUs (AMD EPYC).", "LDA single points, with a search for lower electronic states (240 atoms): 931 s on 16 vCPUs (Intel Xeon).", "HSE06 relaxation of the unit cell, with starts or steps proposed by the learned potential PET-MAD (4 atoms): 19 s on 8 vCPUs (AMD EPYC).", "HSE06 single points, with a search for lower electronic states (240 atoms): 13,038 s on 32 vCPUs (AMD EPYC)."]}